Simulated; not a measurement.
{"formula": "YAg2SbS4", "space_group": "P2/m", "property": "Mössbauer parameters", "of": {"nucleus": "121Sb"}, "method": {"name": "r²SCAN", "program": "dft", "known_error": "In our tests its isomer shifts missed 16 measured ones by 0.5 mm/s on average, and its quadrupole couplings missed 83 measured ones of various elements, three of them Sb's, by 10% in the median."}, "notes": ["The parameters are for atoms at rest. Velocities are for the γ ray of 37.13 keV. The coupling is eQVzz, for the ground level's tabulated quadrupole moment Q of −543 mb (Stone, IAEA, INDC(NDS)-0833, 2021).", "The isomer shift is against InSb, from the density at the nucleus by a straight line that is fitted to the measured shifts of 16 sites. In our tests that line put InSb itself at +0.47 mm/s, and not at zero. How well it ranks similar crystals hasn't been tested.", "Spin–orbit coupling is left out, which can move the gradients at and beside Sb. In our tests it moved some heavy elements' by next to nothing, and Bi's in Bi₂Se₃ by over half.", "Where the asymmetry is near 1, the signs and Vzz's axis say little.", "The remaining notes are on the crystal's structure and ground state.", "r²SCAN puts Cu's and Ag's filled d levels too high, so such a compound's gap is typically 0.6 to 1.1 eV too narrow, and can close."], "structure": {"cell": {"a": 6.645, "b": 3.972, "c": 6.937, "beta": 110.98}, "sites": [["Ag", "1a", 0, 0, 0], ["Ag", "1f", 0, 0.5, 0.5], ["Y", "1e", 0.5, 0.5, 0], ["Sb", "1g", 0.5, 0, 0.5], ["S", "2m", 0.259, 0, 0.7496], ["S", "2n", 0.2531, 0.5, 0.2466]], "relaxed_in": "r²SCAN", "starting_structure": "a calculated one from the Alexandria database"}, "values": {"sites": {"Sb": {"isomer_shift_mm_per_s": -8.37, "quadrupole_coupling_mm_per_s": -0.5, "Vzz_1e21_V_per_m2": 1.14, "asymmetry": 0.88, "Vzz_axis": "at 67° to its shortest bond (to S)"}}}, "ground_state": {"method": "r²SCAN", "program": "dft", "energy_above_hull_meV_per_atom": 53, "magnetic_order": "none"}, "notes_on_the_results": {"notes": ["By Löwdin's projections, Sb's valence shell holds 1.94 s and 2.26 p electrons, of which the p orbital along the axis of Vzz holds 0.75 electrons, and the two across it 0.76 each on average. These counts move charge from anions to cations, so they compare only between sites with like neighbours, and to about 0.03 electron. In our tests an imbalance of under 0.2 electron followed the gradient poorly. In a few test crystals an s electron was worth about −19 mm/s of shift, and a p electron +1."]}, "run_times": {"this_property": ["r²SCAN single point with electric field gradients (8 atoms, 240 k-points): 9 s on 4 vCPUs (AMD EPYC).", "r²SCAN single point (8 atoms, 240 k-points): 14 s on 4 vCPUs (AMD EPYC).", "Together these used 92 vCPU-seconds."]}}